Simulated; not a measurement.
{"formula": "MnO", "space_group": "Fm-3m", "property": "electronic permittivity and Born charges", "method": {"name": "HSE06 perturbation theory, with the ions held, on the structure from r²SCAN+U (U = 1.7 eV on Mn), in its magnetic order and averaged over that order's domains", "program": "dft", "known_error": "In our tests of HSE06 on 15 magnetic insulators, beside four in which it gave no value or didn't finish, the electronic permittivity was typically 6% from the measured one, and no crystal's mean error was much over 10%, except in two compounds of Eu, whose values were 20 and 51% too high."}, "notes": ["The indices and the reflectance, at normal incidence, hold well below the gap and above the vibrations, and the polarisability is by Clausius and Mossotti's relation.", "The structure's stability wasn't tested in HSE06.", "The remaining notes are on the crystal's structure and ground state.", "In our tests on oxides of divalent Mn or Ni, the gap in r²SCAN with a U was mostly too narrow, by up to 1.8 eV.", "r²SCAN+U can choose the wrong magnetic order, or give one to a crystal that really has none."], "caution": "The crystal's structure or ground state is in some doubt; see the notes after the results.", "structure": {"cell": {"a": 4.442}, "sites": [["Mn", "4a", 0, 0, 0], ["O", "4b", 0.5, 0.5, 0.5]], "relaxed_in": "r²SCAN+U (U = 1.7 eV on Mn)", "starting_structure": "a measured one from the Crystallography Open Database"}, "values": {"electronic_permittivity": 4.6, "refractive_index": 2.15, "principal_refractive_indices": [2.145, 2.145, 2.145], "birefringence": 0.0, "reflectance_below_the_gap": 0.133, "electronic_polarisability_Å3_per_formula_unit": 2.85, "electronic_permittivity_tensor": [[4.6, 0, 0], [0, 4.6, 0], [0, 0, 4.6]], "born_charges_e": [{"site": "Mn", "mean": 2.42}, {"site": "O", "mean": -2.42}]}, "measured": ["The measured electronic permittivity is 4.87, at room temperature, by infrared reflectivity, on a single crystal (Kant et al., 2010).", "The measured refractive index is 2.17, for visible light (quoted by Fleischer et al., U.S. Geological Survey Bulletin 1627, 1984).", "An index that is measured with visible or near-infrared light lies above its long-wavelength limit, and the more so the nearer the light is to the gap.", "Measured: electronic permittivity 4.85 (rocksalt, single crystal, infrared reflectivity up to 8000 cm-1).", "Measured: electronic permittivity 4.95 (experimental column of Table I).", "Measured: refractive index 2.18 (at 589 nm).", "Measured: refractive index 2.16 (at 589 nm, 298 K).", "Measured: refractive index 2.19 (manganosite, at 589 nm)."], "ground_state": {"method": "r²SCAN+U", "program": "dft", "energy_above_hull_meV_per_atom": 0, "magnetic_order": "antiferromagnetic"}, "notes_on_the_results": {"notes": ["The remaining notes are on the crystal's structure and ground state.", "The lowest calculated mixture of competing phases rests on the fitted energy of Mn, with which that metal's compounds are usually off by 0.1 eV for each of its atoms, and seldom by over 0.3. Alloys and other metal-rich compounds of Mn are left out in r²SCAN+U, and one of them might lower the mixture.", "In its magnetic order, a distortion strains the crystal by up to 1.4%, which is averaged out in the structure that is given."]}, "run_times": {"this_property": ["HSE06 single point (4 atoms, 108 k-points, spin-polarised): 6 s on 16 vCPUs (AMD EPYC).", "HSE06 DFPT permittivity and Born charges with their ground state (4 atoms, 108 k-points, 144-point k-mesh for the field's response in a reduced basis, 1,176-point k-mesh for the sum of the electric susceptibility, 48-point k-mesh for the exact exchange in that response, spin-polarised): 1.8 min on 16 vCPUs (AMD EPYC).", "Together these used 31 vCPU-minutes."]}}